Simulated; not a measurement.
{"material": "amorphous MgAl₂O₄", "defect": "interstitial N", "method": "These results are calculated by density functional theory, in the hybrid HSE06 unless a key names another functional. The film is modelled by 6 periodic cells, with no surface, which were chosen from 8 for a low energy and a wide gap. First the learned potential PET-MAD-S 1.6 quenched them from the melt at about 60 K/ps, with springs to keep hot anions from pairing. r²SCAN then aged each by keeping whichever of over 100 local disturbances lowered it, and r²SCAN+rVV10 relaxed it to zero stress. Plain r²SCAN then relaxed its atoms once more. Each site is a random hollow of a cell. The film only relaxes about the defect, and isn't melted or annealed with it, so an impurity that was there during growth may be bonded otherwise. The search can move the defect by a bond or more, and to another place at each charge. Our plane-wave PAW DFT code relaxed each charge at fixed volume and spin, first in r²SCAN (500 eV) from distorted starts and from the neighbouring charges' structures, and then in HSE06 (450 eV) from the best of those, at the k-point (¼, ¼, ¼), with Γ too for the band edges. Spin–orbit coupling and zero-point motion are left out. Charged cells have Kumagai and Oba's correction, and vertical levels that of Gake et al., both in our own code, with the film's dielectric constants from perturbation theory in r²SCAN, at Γ in one to three of its cells.", "known_error": "In our tests, mostly on vacancies, H and main-group guests in oxides and nitrides, a site's thermodynamic level in HSE06 moved by 0.05 eV in VASP at the same structures (root mean square), by 0.2 in a cell four times as large, and by 0.2 with 60% more starts, which moved a mean of six sites by 0.1. Most hardly moved, and a few by 1 eV or more. Those starts moved HSE06's vertical levels by 0.4 eV, and formation energies in both HSE06 and r²SCAN by 0.2, apart from two sites in Si₃N₄. Where we compared them, HSE06's gaps of such cells lay from about 1.5 eV under measured ones (SiO₂ and AlN) to about 1 over (Nb₂O₅), so whether a level near an edge is in a real film's gap isn't settled.", "check_against_measurements": "In HSE06, eleven vertical levels in amorphous oxides were 0.9 eV from measured absorption, photoemission and detrapping energies (root mean square), which misses our bar of 0.6, though an absorption also has the attraction that these leave out. The error in a change was 1.2 eV, against 2.1 for predicting none. HSE06's thermodynamic levels in two silicate glasses failed against redox potentials in melts: under 80% of pairs were in order, and changes were worse than predicting none. A melt compensates each charge and these cells don't, and the errors follow the defect's charge, by about 1 eV for each unit.", "definitions": "A level is the Fermi level at which two relaxed charges are equal in energy, whatever barrier lies between them. A vertical level keeps the atoms of its first charge, and has no attraction between electron and hole. Each method's edges are its own highest filled and lowest empty levels of the same cell with nothing added. They can be tail states, and they and the film's own traps can lie on the miscoordinated atoms that a fast quench leaves. U is the level at which a charge gains an electron less that at which it loses one. It is given only at sites where every carrier is on or beside the defect, so its mean needn't be the difference of the mean levels. A carrier counts as spread if under about half of it lies in a sphere of 15 atoms' volume. So small a cell can't hold a shallow, hydrogen-like state. A state with no unpaired electron is spin-restricted. Each method has its own state of each charge, which is the lowest that it found, except that one with a spread carrier has to be 0.7 eV lower to count, and one with a carrier trapped elsewhere 0.5 eV. Charges that weren't tried can be lower, as the film itself can trap further carriers. A bond is any contact within 0.45 Å of the covalent radii's sum that no third atom bridges at over 80°. Formation energies have the Fermi level at the method's own valence edge, and exchange atoms with N₂ molecules. They leave out what the glass itself gained, where undoing the defect shows a gain. An atom's spin or share is that in its Voronoi cell.", "charges_tried": ["+1", "0", "−1", "−2", "−3"], "site": "3 of 6", "place_angstrom": [4.59, 10.79, 8.94], "the_host_cells_atoms_by_number_of_bonds_in_r2scan": {"Al": {"4": 21, "5": 7, "6": 2}, "Mg": {"4": 1, "5": 12, "6": 2}, "O": {"2": 1, "3": 33, "4": 24, "5": 2}}, "structure_before_relaxing_made_from_the_r2scan_host": {"lattice_angstrom": [[10.257, -0.256, -0.118], [-0.259, 10.876, 0.151], [-0.118, 0.155, 10.275]], "positions_angstrom": {"Al1": [0.08, 9.85, 8.34], "Al2": [6.68, 8.64, 2.42], "Al3": [3.93, 1.21, 4.32], "Al4": [9.48, 2.02, 6.4], "Al5": [6.28, 7.71, 5.24], "Al6": [9.36, 8.42, 5.81], "Al7": [4.27, 3.64, 5.58], "Al8": [3.64, 8.59, 7.14], "Al9": [1.14, 7.04, 7.9], "Al10": [1.78, 1.08, 2.44], "Al11": [5.8, 4.53, 0.41], "Al12": [5.27, 0.43, 6.73], "Al13": [1.16, 3.9, 8.46], "Al14": [3.77, 10.62, 1.13], "Al15": [3.07, 3.81, 2.87], "Al16": [6.64, 5.72, 3.09], "Al17": [9.56, 0.28, 4.12], "Al18": [2.87, 5.58, 10.23], "Al19": [6.79, 10.56, 4.98], "Al20": [8.69, 4.76, 9.25], "Al21": [5.14, 2.03, 1.68], "Al22": [5.71, 8.4, 9.66], "Al23": [9.44, 7.4, 2.66], "Al24": [7.99, 2.78, 1.18], "Al25": [7.28, 2.84, 4.12], "Al26": [9.57, 4.56, 3.01], "Al27": [2.18, 1.19, 9.65], "Al28": [8.18, 6.97, 7.84], "Al29": [7.14, -0.04, 0.46], "Al30": [7.73, 10.25, 8.13], "Mg31": [1.93, 0.37, 6.34], "Mg32": [3.72, 7.47, 2.18], "Mg33": [9.62, 1.3, 9.29], "Mg34": [0.47, 7.15, 0.47], "Mg35": [3.81, 6.49, 5.07], "Mg36": [9.17, 4.87, 5.99], "Mg37": [2.66, 8.81, 10.04], "Mg38": [5.04, 6.29, 7.92], "Mg39": [1.63, 9.12, 3.28], "Mg40": [6.68, 3.42, 6.85], "Mg41": [9.62, 10.1, 1.17], "Mg42": [0.87, 3.24, 1.13], "Mg43": [4.36, 3.18, 8.61], "Mg44": [1.13, 6.76, 5.01], "Mg45": [1.37, 3.26, 5.03], "O46": [3.25, 1.27, 1.29], "O47": [4.48, 5.37, 9.58], "O48": [2.63, 7.43, 3.85], "O49": [1.04, 8.44, 9.01], "O50": [4.62, 4.54, 7.04], "O51": [3.19, 4.61, 4.5], "O52": [8.31, 3.09, 5.68], "O53": [8.67, 1.04, 7.57], "O54": [1.17, 0.63, 8.26], "O55": [7.57, 4.23, 0.18], "O56": [0.3, 1.49, 5.36], "O57": [2.46, 2.87, 9.02], "O58": [6.73, 2.59, 2.36], "O59": [9.47, 3.14, 2.0], "O60": [7.78, 7.21, 5.97], "O61": [6.44, 10.02, 9.43], "O62": [7.67, 7.18, 2.67], "O63": [0.44, 3.57, 6.93], "O64": [4.27, 2.52, 3.14], "O65": [5.5, 8.2, 1.16], "O66": [8.5, 9.8, 5.03], "O67": [2.54, 6.92, 0.66], "O68": [5.88, 3.38, 5.03], "O69": [8.71, 8.76, 7.62], "O70": [2.98, 9.26, 1.77], "O71": [1.73, 5.55, 8.79], "O72": [5.24, 2.89, 0.17], "O73": [3.17, 2.18, 5.63], "O74": [6.64, 7.19, 8.77], "O75": [5.64, 0.32, 1.32], "O76": [7.9, 4.92, 7.66], "O77": [9.32, 6.39, 9.23], "O78": [0.14, 8.65, 1.71], "O79": [5.43, 0.59, 4.91], "O80": [5.48, 1.95, 7.55], "O81": [5.45, 5.27, 1.91], "O82": [2.43, 11.02, 3.89], "O83": [-0.14, 8.08, 4.34], "O84": [3.36, -0.14, 9.6], "O85": [0.92, 1.26, 0.61], "O86": [2.45, 7.29, 6.71], "O87": [10.0, 3.5, 9.45], "O88": [0.29, 0.18, 2.87], "O89": [7.74, 9.83, 1.75], "O90": [5.58, 6.46, 4.23], "O91": [3.52, 10.31, 6.87], "O92": [0.55, 9.61, 6.58], "O93": [10.09, 6.56, 6.64], "O94": [2.58, 4.32, 1.26], "O95": [8.13, 1.36, 0.19], "O96": [7.96, 1.1, 4.1], "O97": [-0.27, 6.12, 2.09], "O98": [4.14, 8.21, 8.82], "O99": [6.49, 10.28, 6.78], "O100": [9.13, 10.2, 9.5], "O101": [7.89, 4.6, 3.61], "O102": [4.93, 7.65, 6.36], "O103": [0.27, 4.95, 4.59], "O104": [1.63, 2.76, 3.06], "O105": [6.18, 9.08, 4.08], "N106": [4.59, 10.79, 8.94]}}, "gap_in_hse06_ev": 5.14, "gap_in_r2scan_ev": 4.09, "levels": [{"charges": "+1/0", "above_valence_edge_in_hse06_ev": 2.55, "below_conduction_edge_in_hse06_ev": 2.59, "above_valence_edge_in_r2scan_ev": 1.69}, {"charges": "0/−1", "above_valence_edge_in_hse06_ev": 2.68, "below_conduction_edge_in_hse06_ev": 2.46, "above_valence_edge_in_r2scan_ev": 1.87}, {"charges": "−1/−2", "above_valence_edge_in_hse06_ev": 3.33, "below_conduction_edge_in_hse06_ev": 1.81, "above_valence_edge_in_r2scan_ev": 2.27}, {"charges": "−2/−3", "above_valence_edge_in_hse06_ev": 3.03, "below_conduction_edge_in_hse06_ev": 2.11, "above_valence_edge_in_r2scan_ev": 2.3}, {"charges": "−1/−3", "above_valence_edge_in_hse06_ev": 3.18, "below_conduction_edge_in_hse06_ev": 1.96, "above_valence_edge_in_r2scan_ev": 2.28}], "vertical_levels": [{"from_charge": "+1", "to_charge": "0", "above_valence_edge_in_hse06_ev": 5.05, "below_conduction_edge_in_hse06_ev": 0.09}, {"from_charge": "0", "to_charge": "+1", "above_valence_edge_in_hse06_ev": 0.2, "below_conduction_edge_in_hse06_ev": 4.94}, {"from_charge": "0", "to_charge": "−1", "above_valence_edge_in_hse06_ev": 5.37, "below_conduction_edge_in_hse06_ev": -0.23, "notes_on_hse06": ["Here it lies within the conduction band."]}, {"from_charge": "−1", "to_charge": "0", "above_valence_edge_in_hse06_ev": 0.71, "below_conduction_edge_in_hse06_ev": 4.42}, {"from_charge": "−2", "to_charge": "−3", "above_valence_edge_in_hse06_ev": 5.14, "below_conduction_edge_in_hse06_ev": -0.01, "notes_on_hse06": ["Here it lies within the conduction band."]}, {"from_charge": "−3", "to_charge": "−2", "above_valence_edge_in_hse06_ev": 1.44, "below_conduction_edge_in_hse06_ev": 3.7}], "u_by_charge_in_hse06_ev": {"0": 0.13, "−1": 0.65, "−2": -0.3}, "states_in_hse06": [{"charge": "+1", "unpaired_electrons": 2, "carriers": "on or beside the defect", "lowest_of_the_charges_tried_at_fermi_levels": "below 2.55 eV", "formation_energy_in_hse06_ev": 1.74, "formation_energy_in_r2scan_ev": 2.47, "correction_included_in_hse06_ev": 0.3, "bonds_of_the_added_N": "O at 1.24, Al at 2.09, Mg at 2.53 Å", "new_bonds_between_anions": ["O84–N106 at 1.24 Å"], "atoms_with_most_spin": [{"atom": "N106", "spin": 1.28}, {"atom": "O84", "spin": 0.5, "from_the_added_atom_angstrom": 1.2, "bonds": "N at 1.24, Mg at 2.06, Al at 2.24 Å"}], "other_minima": [{"uncorrected_energy_over_this_in_hse06_ev": 0.14, "unpaired_electrons": 2}], "unpaired_electrons_tried_in_either_method": [0, 2], "starts": {"HSE06": 2, "r²SCAN": 15}, "largest_force_ev_per_angstrom": 0.021, "relaxed_positions_of_atoms_that_moved_over_0.15_angstrom": {"Al10": [1.69, 1.13, 2.31], "Al14": [3.66, 10.58, 1.81], "Al21": [5.33, 2.08, 1.68], "Al27": [2.09, 1.42, 9.73], "Mg31": [1.98, 0.37, 6.5], "Mg32": [3.74, 7.3, 2.17], "Mg33": [9.47, 1.37, 9.36], "Mg37": [2.74, 8.69, 10.08], "Mg39": [1.56, 8.96, 3.17], "Mg42": [0.8, 3.38, 1.13], "O46": [3.02, 1.07, 1.05], "O54": [1.36, 0.49, 8.43], "O57": [2.37, 3.02, 9.02], "O64": [4.24, 2.46, 2.97], "O70": [2.92, 9.08, 1.7], "O75": [5.57, 0.32, 1.52], "O80": [5.48, 2.04, 7.4], "O82": [2.76, 10.96, 3.46], "O84": [4.01, -0.4, 9.72], "O85": [0.74, 1.44, 0.61], "O95": [7.98, 1.38, 0.22], "N106": [3.67, 11.54, 9.25]}}, {"charge": "0", "unpaired_electrons": 1, "carriers": "on or beside the defect", "lowest_of_the_charges_tried_at_fermi_levels": "above 2.55 eV and below 2.68 eV", "formation_energy_in_hse06_ev": 4.29, "formation_energy_in_r2scan_ev": 4.17, "bonds_of_the_added_N": "O at 1.38, Al at 2.08, Al at 2.19 Å", "new_bonds_between_anions": ["O84–N106 at 1.38 Å"], "atoms_with_most_spin": [{"atom": "N106", "spin": 0.8}, {"atom": "O84", "spin": 0.12, "from_the_added_atom_angstrom": 1.4, "bonds": "N at 1.38, Al at 1.80, Mg at 2.04 Å"}], "unpaired_electrons_tried_in_either_method": [1, 3], "starts": {"HSE06": 1, "r²SCAN": 22}, "largest_force_ev_per_angstrom": 0.021, "relaxed_positions_of_atoms_that_moved_over_0.15_angstrom": {"Al3": [3.86, 1.03, 4.25], "Al7": [4.31, 3.37, 5.69], "Al10": [1.72, 1.0, 2.31], "Al12": [5.08, 0.48, 6.88], "Al14": [3.89, 10.43, 1.26], "Al15": [3.1, 3.64, 2.87], "Al21": [5.31, 1.98, 1.67], "Al27": [2.3, 1.32, 9.64], "Mg32": [3.82, 7.23, 2.22], "Mg35": [3.88, 6.19, 5.13], "Mg37": [2.76, 8.6, 10.05], "Mg39": [1.75, 8.95, 3.22], "Mg40": [6.63, 3.69, 6.69], "O46": [3.15, 0.97, 1.05], "O47": [4.47, 5.22, 9.5], "O48": [2.69, 7.26, 3.88], "O50": [4.56, 4.72, 6.85], "O51": [3.19, 4.36, 4.5], "O54": [1.37, 0.48, 8.37], "O64": [4.24, 2.29, 3.0], "O67": [2.57, 6.77, 0.69], "O68": [5.84, 3.47, 4.86], "O70": [3.06, 9.04, 1.71], "O73": [3.07, 1.99, 5.56], "O80": [5.24, 2.28, 7.15], "O82": [2.44, 10.86, 3.65], "O84": [4.02, -0.52, 9.6], "O91": [3.43, 10.18, 6.74], "O98": [4.16, 8.05, 8.74], "O99": [6.41, 10.43, 6.89], "N106": [3.8, 11.48, 8.96]}}, {"charge": "−1", "unpaired_electrons": 0, "carriers": "on or beside the defect", "lowest_of_the_charges_tried_at_fermi_levels": "above 2.68 eV and below 3.18 eV", "formation_energy_in_hse06_ev": 6.98, "formation_energy_in_r2scan_ev": 6.04, "correction_included_in_hse06_ev": 0.14, "bonds_of_the_added_N": "O at 1.51, Al at 1.82, Al at 1.88, Mg at 2.13 Å", "new_bonds_between_anions": ["O91–N106 at 1.51 Å"], "other_minima": [{"uncorrected_energy_over_this_in_hse06_ev": 1.16, "unpaired_electrons": 2}], "unpaired_electrons_tried_in_either_method": [0, 2], "starts": {"HSE06": 2, "r²SCAN": 26}, "largest_force_ev_per_angstrom": 0.021, "relaxed_positions_of_atoms_that_moved_over_0.15_angstrom": {"Al3": [3.86, 0.94, 4.34], "Al10": [1.73, 1.17, 2.27], "Al14": [3.58, 10.64, 1.4], "Mg31": [1.86, 0.38, 6.48], "Mg32": [3.83, 7.24, 2.17], "Mg39": [1.85, 9.03, 3.24], "O46": [3.24, 1.5, 1.07], "O65": [5.64, 8.08, 1.14], "O70": [3.19, 9.01, 1.76], "O82": [2.69, 10.97, 3.18], "O84": [3.21, -0.2, 9.8], "O91": [2.99, 10.37, 5.48], "N106": [3.51, 10.35, 6.9]}}, {"charge": "−2", "unpaired_electrons": 1, "carriers": "on or beside the defect", "formation_energy_in_hse06_ev": 10.31, "formation_energy_in_r2scan_ev": 8.3, "correction_included_in_hse06_ev": 0.62, "bonds_of_the_added_N": "Al at 1.87, Al at 1.87, Mg at 2.17 Å", "atoms_with_most_spin": [{"atom": "N106", "spin": 0.82}], "unpaired_electrons_tried_in_either_method": [1], "starts": {"HSE06": 1, "r²SCAN": 20}, "largest_force_ev_per_angstrom": 0.025, "relaxed_positions_of_atoms_that_moved_over_0.15_angstrom": {"Al3": [3.78, -0.07, 4.5], "Al7": [4.15, 2.74, 4.7], "Al8": [3.4, 8.54, 6.43], "Al10": [1.84, 1.34, 2.3], "Al14": [3.58, 10.59, 1.43], "Al15": [2.82, 4.27, 2.9], "Al18": [2.76, 5.55, 10.13], "Al21": [4.95, 2.16, 1.59], "Al23": [9.56, 7.35, 2.75], "Mg31": [1.9, 0.38, 6.57], "Mg32": [3.9, 7.12, 2.04], "Mg35": [4.24, 5.57, 5.42], "Mg38": [5.0, 6.5, 8.01], "Mg40": [6.49, 3.59, 6.74], "Mg42": [0.73, 3.34, 1.08], "Mg43": [4.4, 3.35, 8.49], "Mg44": [1.45, 6.48, 4.76], "O46": [3.25, 1.56, 1.04], "O48": [2.89, 6.02, 3.42], "O50": [4.95, 4.76, 7.09], "O51": [3.02, 4.06, 4.98], "O57": [2.48, 2.87, 8.85], "O64": [4.13, 3.02, 2.93], "O65": [5.68, 8.19, 1.16], "O66": [8.6, 9.7, 4.94], "O68": [5.79, 3.15, 4.96], "O70": [3.16, 8.94, 1.87], "O72": [5.34, 2.96, 0.09], "O73": [3.07, 1.41, 5.25], "O75": [5.49, 0.37, 1.34], "O79": [5.42, 0.37, 4.89], "O81": [5.55, 5.51, 1.77], "O82": [2.8, 11.06, 3.08], "O83": [0.12, 7.95, 4.38], "O84": [3.13, -0.23, 9.88], "O86": [2.33, 7.1, 6.54], "O88": [0.49, 0.22, 2.95], "O90": [5.71, 6.24, 4.29], "O91": [2.92, 9.18, 4.83], "O93": [9.94, 6.63, 6.77], "O94": [2.39, 4.33, 1.12], "O102": [4.86, 7.55, 6.28], "O104": [1.51, 2.93, 3.03], "N106": [3.55, 10.28, 7.09]}}, {"charge": "−3", "unpaired_electrons": 0, "lowest_of_the_charges_tried_at_fermi_levels": "above 3.18 eV", "formation_energy_in_hse06_ev": 13.33, "formation_energy_in_r2scan_ev": 10.6, "correction_included_in_hse06_ev": 1.44, "bonds_of_the_added_N": "Al at 1.81, Al at 1.81, Al at 1.95, Mg at 2.08 Å", "unpaired_electrons_tried_in_either_method": [0], "starts": {"HSE06": 1, "r²SCAN": 11}, "largest_force_ev_per_angstrom": 0.022, "relaxed_positions_of_atoms_that_moved_over_0.15_angstrom": {"Al3": [3.71, -0.18, 4.68], "Al7": [4.21, 2.63, 4.66], "Al8": [3.37, 8.52, 6.29], "Al10": [1.88, 1.31, 2.36], "Al14": [3.6, 10.61, 1.43], "Al15": [2.86, 4.25, 2.92], "Al16": [6.76, 5.77, 3.0], "Al21": [4.98, 2.15, 1.58], "Al23": [9.57, 7.36, 2.76], "Mg31": [1.93, 0.37, 6.58], "Mg32": [3.89, 7.15, 2.03], "Mg35": [4.41, 5.43, 5.4], "Mg38": [4.99, 6.52, 8.02], "Mg39": [1.69, 9.23, 3.11], "Mg40": [6.52, 3.58, 6.75], "Mg43": [4.4, 3.34, 8.49], "Mg44": [1.53, 6.54, 4.73], "Mg45": [1.39, 3.11, 5.05], "O46": [3.26, 1.54, 1.07], "O48": [2.9, 6.01, 3.35], "O50": [5.01, 4.76, 7.15], "O51": [3.11, 4.04, 4.92], "O57": [2.49, 2.87, 8.86], "O62": [7.8, 7.24, 2.75], "O64": [4.17, 3.0, 2.91], "O65": [5.71, 8.21, 1.2], "O68": [5.8, 3.3, 4.93], "O70": [3.16, 8.95, 1.76], "O72": [5.36, 2.95, 0.07], "O73": [2.93, 1.49, 5.19], "O81": [5.61, 5.51, 1.75], "O82": [2.82, 11.02, 3.14], "O83": [0.07, 7.93, 4.41], "O84": [3.18, -0.19, 9.85], "O86": [2.29, 7.12, 6.54], "O88": [0.48, 0.23, 2.96], "O89": [7.75, 9.98, 1.85], "O90": [5.74, 6.29, 4.26], "O91": [2.93, 8.94, 4.6], "O93": [9.91, 6.66, 6.8], "O94": [2.42, 4.32, 1.12], "O98": [4.26, 8.11, 8.96], "O102": [4.85, 7.52, 6.28], "O104": [1.53, 2.93, 3.02], "N106": [3.51, 10.27, 6.74]}}]}